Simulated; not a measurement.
{"formula": "Ca3Sc2Bi4", "space_group": "C2/m", "property": "relaxed structure and formation energy", "method": {"name": "r²SCAN+rVV10", "program": "dft"}, "notes": ["A learned potential took the relaxation's first steps, and DFT finished it. No distortion of lower symmetry was looked for, except any that an order of spins or orbitals brings, so the crystal may be unstable against one.", "The values with spin–orbit coupling rest on a further run, with no atom moved. All the others leave it out. In our tests on four compounds of Pb, formation energies lay 0.12 eV per atom below measured enthalpies on average without the coupling, and 0.03 below with it.", "The hull is built from a list of measured and predicted phases of these elements, in the same method. Most of those were relaxed by a learned potential and then loosely by DFT, which in a few left the potential's cell as it was.", "In our tests the cohesive energies of 22 transition metals missed by 0.4 eV per atom on average, and a compound carries its elements' errors in proportion.", "Without spin–orbit coupling, which lowers free atoms of Tl, Pb, Bi and Po, the cohesive energy is too high.", "A label such as Ca1 counts that element's sites, in the structure's order.", "The formation energy is relative to fcc Ca, hcp Sc (ferromagnetic in r²SCAN+rVV10, unlike the real metal; the moments lower that metal by about 40 meV per Sc atom) and rhombohedral Bi.", "Our list of phases has no other structure of this formula, so none was compared."], "structure": {"cell": {"a": 14.603, "b": 4.839, "c": 10.233, "beta": 130.46}, "sites": [["Ca", "2a", 0, 0, 0], ["Ca", "4i", 0.3516, 0, 0.2665], ["Sc", "4i", 0.3591, 0, 0.6827], ["Bi", "4i", 0.0855, 0, 0.4137], ["Bi", "4i", 0.3401, 0, 0.9486]], "relaxed_in": "r²SCAN+rVV10", "before_relaxation": {"source": "a calculated one from the Alexandria database", "space_group": "C2/m", "cell": {"a": 14.524, "b": 4.924, "c": 10.18, "beta": 129.7}, "sites": [["Ca", "2a", 0, 0, 0], ["Ca", "4i", 0.3482, 0, 0.2739], ["Sc", "4i", 0.3598, 0, 0.6838], ["Bi", "4i", 0.0843, 0, 0.4137], ["Bi", "4i", 0.3407, 0, 0.9548]]}}, "values": {"formation_energy_eV_per_atom": -0.857, "energy_above_hull_meV_per_atom": 113, "cohesive_energy_eV_per_atom": 3.66, "band_gap_eV": 0.0, "states_at_fermi_level_per_eV_per_atom": null, "unenhanced_sommerfeld_coefficient_mJ_per_K2_per_mol_of_atoms": null, "density_g_per_cm3": 6.31, "volume_Å3_per_atom": 30.57, "magnetic_order": "none", "formation_energy_with_spin_orbit_eV_per_atom": -0.837, "band_gap_with_spin_orbit_eV": 0.0, "states_at_fermi_level_with_spin_orbit_per_eV_per_atom": null, "dimensions_of_bonding": 3, "is_polar": false, "nearest_neighbours_Å": {"Sc–Bi": 2.91, "Ca–Bi": 3.15}, "neighbours": {"Ca1": "6 Bi (4 at 3.16 and 2 at 3.55 Å), 4 Sc at 3.46 Å and 2 Ca at 3.95 Å", "Ca2": "7 Bi at 3.15 to 3.68 Å, 2 Ca at 3.84 and 3.95 Å and 1 Sc at 3.91 Å", "Sc": "5 Bi (4 at 2.91 to 3.05 and 1 at 3.47 Å) and 2 Ca at 3.46 Å", "Bi1": "3 Sc (2 at 2.92 and 1 at 3.05 Å) and 5 Ca (1 at 3.55, 2 at 3.62 and 2 at 3.68 Å)", "Bi2": "2 Sc at 2.91 and 3.47 Å and 5 Ca (1 at 3.15, 2 at 3.16 and 2 at 3.25 Å)"}, "shortest_distances_of_other_pairs_Å": {"Sc–Sc": 3.81, "Bi–Bi": 3.88}, "lowest_mixture_of_other_formulas": [{"formula": "Ca3Bi2", "space_group": "Pnma", "share_of_atoms": 0.556, "formation_energy_eV_per_atom": -1.056, "structure_is_from": "our own calculations"}, {"formula": "ScBi", "space_group": "P6_3/mmc", "share_of_atoms": 0.444, "formation_energy_eV_per_atom": -0.864, "structure_is_from": "our own calculations"}], "energy_above_that_mixture_meV_per_atom": 113}, "notes_on_the_results": {"notes": ["No moments survive from a start with parallel spins.", "It has no gap, as the valence and conduction bands overlap, by at least 0.22 eV.", "With spin–orbit coupling it has no gap, as the valence and conduction bands overlap by at least 0.21 eV. Without it there is none, as they overlap by at least 0.22 eV. The two overlaps come from different k-points, so a change in them needn't all be the coupling's.", "No value is given for the states at the Fermi level or the Sommerfeld coefficient, since the states vary too steeply with energy there for an average to describe them."], "on_the_method": {"known_error": "On compounds with a large volume per atom in our tests, it missed measured formation enthalpies by 0.06 eV per atom and volumes by 1.7% on average. Its competing phases and elements may have used any of our builds. Put on one zero, their energies agreed within 0.13 meV per atom in nine of ten, but about one magnetic run in fifty ended in another state."}}, "run_times": {"relaxation_and_ground_state": ["The learned potential PET-MAD, first guess at the structure, which DFT may not use (9 atoms): 16 s on 4 vCPUs (AMD EPYC).", "r²SCAN+rVV10 single point, 2 runs (9 atoms): 14 s (40 k-points, spin-polarised) and 15 s (144 k-points, light settings) on 4 vCPUs (Intel Xeon).", "r²SCAN+rVV10 single point, 2 runs (9 atoms): 10 s (375 k-points) and 10 s (144 k-points, spin-polarised, light settings) on 16 vCPUs.", "r²SCAN+rVV10 relaxation (9 atoms, 144 k-points, 6 steps): 10 s on 16 vCPUs (AMD EPYC).", "r²SCAN+rVV10 single point with band energies, 3 runs (9 atoms, 180 k-points): from 8 s (bands at 29 k-points) to 10 s (bands at 236 k-points) on 16 vCPUs (AMD EPYC), summing to 26 s.", "r²SCAN+rVV10 single point with density of states (9 atoms, 72 k-points, 576-point k-mesh for the density of states): 14 s on 16 vCPUs (Intel Xeon).", "r²SCAN+rVV10+SOC single point with density of states (9 atoms, 72 k-points, 576-point k-mesh for the density of states): 88 s on 16 vCPUs (Intel Xeon).", "r²SCAN+rVV10+SOC single point with band energies (9 atoms, 72 k-points, bands at 14 k-points): 12 s on 16 vCPUs (AMD EPYC).", "Together these used 48 vCPU-minutes."]}}